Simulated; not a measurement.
{"formula": "TaCl3", "space_group": "C2/m", "property": "relaxed structure and ground state", "method": {"name": "r²SCAN", "program": "ABINIT 10.8.3", "in_general": "The crystal is relaxed with density functional theory in ABINIT, a plane-wave PAW code, using r²SCAN, a meta-GGA functional, with spin. DFT starts from a learned potential's guess (PET-MAD or PET-OMat) where that lies near the starting structure, and from the starting structure too where the guess goes far. A few collinear magnetic orders are tried wherever a moment survives, and the relaxation keeps the starting symmetry unless such an order lowers it. All this is at 0 K, for perfectly ordered crystals, without zero-point energy, spin–orbit coupling, a Hubbard U or long-range dispersion forces. ABINIT's PAW files are the JTH set, which was made with PBE.", "caveats": ["We have no measured structure of TaCl₃. This layered one is hypothetical, and may not be the solid that was measured."]}, "structure": {"cell": {"a": 6.21, "b": 9.881, "c": 6.703, "beta": 105}, "sites": [["Ta", "4g", 0, 0.132, 0], ["Cl", "4i", 0.2434, 0, 0.268], ["Cl", "8j", 0.2319, 0.3305, 0.2064]], "relaxed_in": "r²SCAN", "starting_structure": "a calculated one from the Alexandria database", "before_relaxation": {"space_group": "C2/m", "cell": {"a": 6.27, "b": 9.908, "c": 7.111, "beta": 105.27}, "sites": [["Ta", "4g", 0, 0.1333, 0], ["Cl", "4i", 0.2424, 0, 0.2536], ["Cl", "8j", 0.2338, 0.3306, 0.1957]]}}, "values": {"volume_Å3_per_atom": 24.83, "density_g_per_cm3": 4.8, "formation_energy_eV_per_atom": -1.432, "band_gap_eV": 0.62, "least_direct_gap_eV": 0.65, "magnetic_order": "none"}, "notes_on_the_results": {"notes": ["Relaxed TaCl₃: space group C2/m, 8 atoms in the primitive cell, 24.83 Å³ per atom, 4.80 g/cm³", "Neighbours: Ta has 6 Cl (2 at 2.41, 2 at 2.45 and 2 at 2.61 Å) and 1 Ta at 2.61 Å [TaCl₆ octahedron, angles 80 to 114°]. Cl1 has 2 Ta at 2.41 Å (66° apart). Cl2 has 2 Ta at 2.45 and 2.61 Å (100° apart).", "The strongest bonds, judged by their lengths, form layers, and the shortest contact between those is Cl–Cl at 3.83 Å.", "DFT ends in this structure both from the starting structure and from a learned potential's guess.", "Formation energy: −1.432 eV per atom, from bcc Ta (space group Im-3m) and Cl₂ molecules.", "Magnetism: no moments. No lower state came from starting with parallel or opposed spins.", "Band gap (r²SCAN): 0.62 eV, indirect, from the zone-boundary point k = (0, 1, 0) to a point near k = (0.2, 1, 0.3). The least direct gap is 0.65 eV, at the zone-boundary point k = (0, 1, 0). Here k is in the reciprocal axes of the conventional cell."]}, "run_times": {"this_calculation": ["The learned potential PET-MAD, first guess at the structure, which DFT may not use (8 atoms): 10 s on 4 vCPUs (AMD EPYC).", "ABINIT, r²SCAN single point, 6 runs (8 atoms): from 84 s (48 k-points, light settings) to 3.8 min (48 k-points, spin-polarised, light settings) on 16 vCPUs, summing to 15 min.", "The learned potential PET-OMat, finite-difference Hessian to precondition DFT's relaxation, 4 runs (8 atoms): 10 to 12 s each on 4 vCPUs (AMD EPYC), summing to 43 s.", "ABINIT, r²SCAN relaxation, 4 runs (8 atoms): from 3.5 min (24 k-points, 3 steps) to 14 min (60 k-points, 8 steps) on 16 vCPUs (AMD EPYC), summing to 38 min.", "ABINIT, r²SCAN single point with band energies (8 atoms, 100 k-points, bands at 212 k-points): 5.3 min on 16 vCPUs (AMD EPYC).", "Together these used 16 vCPU-hours."]}}